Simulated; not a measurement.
{"formula": "Ni8Sn2Ge", "space_group": "Immm", "property": "orbital make-up of the electronic states", "method": {"name": "r²SCAN, with Löwdin's projections of the states", "program": "our DFT code", "known_error": "In our tests on 61 crystals, our DFT code and VASP agreed within 0.05 eV on a centre and 1 point on a share nine times in ten, but another choice of orbitals often changes a share by 10 to 60% of itself, and typically moves a centre by 0.1 eV, or by 0.3 for an early metal's d and 0.7 for a metal's p."}, "notes": ["Our DFT code projects the states on free atoms' orbitals, made orthogonal by Löwdin's method, and our own script averages over energy, so counts and shares are approximate.", "A shell's centre is the mean energy of the middle 80% of its filled states, over all its element's atoms, and its marks are the means around their 10% and 90% points. Its count includes its share of the bonds, so a formally empty shell has one too.", "Energies are from the Fermi level, and states are counted down to −12 eV, or −17 for Sn 5s, Sn 5p, Ge 4s and Ge 4p. A shell may have gaps between its marks, so its centre is a mean and needn't be a level. Weight in a distant band can pull a mark far out, and the centre too.", "Densities of states are of both spins, and are converged to about 5%, except beside narrow peaks and in dips. Those at the Fermi level are averaged over about 0.1 eV, so beside a steep edge they take in its tail.", "The rest of the states lies in shells that aren't named, such as most elements' outer s, or in no orbital, as between the atoms. Most metals' empty p shells aren't projected on, so their neighbours' counts and shares take in part of that weight.", "These states are calculated without spin–orbit coupling, which would split Sn 5p."], "values": {"filled_shells": {"Ni 3d": {"electrons_per_atom": 8.9, "centre_eV": -1.79, "lower_mark_eV": -3.5, "upper_mark_eV": -0.6}, "Sn 5s": {"electrons_per_atom": 1.4, "centre_eV": -8.73, "lower_mark_eV": -10.4, "upper_mark_eV": -4.5}, "Sn 5p": {"electrons_per_atom": 3.1, "centre_eV": -4.24, "lower_mark_eV": -6.5, "upper_mark_eV": -1.7}, "Ge 4s": {"electrons_per_atom": 1.5, "centre_eV": -9.89, "lower_mark_eV": -11.2, "upper_mark_eV": -5.5}, "Ge 4p": {"electrons_per_atom": 3.2, "centre_eV": -4.39, "lower_mark_eV": -6.3, "upper_mark_eV": -1.6}}, "states_at_the_fermi_level_per_eV_per_atom": 0.56, "mean_states_per_eV_per_atom_in_ranges_from_the_fermi_level": {"−1.5 to 0 eV": 2.01, "−0.3 to 0 eV": 0.62, "0 to 0.3 eV": 0.55, "0 to 1.5 eV": 0.41}, "shares_at_the_fermi_level_percent": {"Ni 3d": 78, "Sn 5p": 9, "Ge 4p": 4, "Sn 5s": 1, "Ge 4s": 1, "the rest": 7}, "states_at_the_fermi_level_per_eV_per_atom_of_its_element": {"Ni 3d": 0.6, "Sn 5s": 0.036, "Sn 5p": 0.28, "Ge 4s": 0.042, "Ge 4p": 0.27}}, "structure": {"cell": {"a": 4.195, "b": 5.388, "c": 12.515}, "sites": [["Ni", "4g", 0, 0.2371, 0], ["Ni", "4i", 0, 0, 0.1763], ["Ni", "8l", 0, 0.2501, 0.3538], ["Sn", "4j", 0.5, 0, 0.324], ["Ge", "2b", 0, 0.5, 0.5]], "relaxed_in": "r²SCAN", "starting_structure": "a calculated one from the Alexandria database"}, "ground_state": {"method": "r²SCAN", "program": "our DFT code", "energy_above_hull_meV_per_atom": 94, "magnetic_order": "none"}, "notes_on_the_results": {"notes": ["Within 1.5 eV of the Fermi level the density of states, per eV and atom and averaged over about 0.1 eV, is highest (3.08) at −0.95 eV. It stays above half of that from −2.88 to −0.38 eV, which reaches beyond those 1.5 eV. Within 1.5 eV of the Fermi level it is lowest (0.32) at the upper end of that range."]}, "run_times": {"this_property": ["Our DFT code, r²SCAN single point with density of states (11 atoms, 9×9×9 k-mesh, 17×17×17 k-mesh for the density of states): 69 s on 16 vCPUs (Intel Xeon)."]}}